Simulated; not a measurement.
{"formula": "Sr3In5", "space_group": "Cmcm", "property": "Seebeck coefficient against doping and temperature", "of": {"carriers": "holes"}, "method": {"name": "Boltzmann equation at a constant relaxation time, on r²SCAN's bands with spin–orbit coupling", "program": "The DFT code and BoltzTraP2 26.3.1", "known_error": "In our tests on six undoped semimetals at 300 K, it had the wrong sign in four, and missed the measured coefficients by 9 to 177 μV/K. In later tests with the DFT code on ScAs and WSi₂, whose bands overlap by over 1 eV, it had the right signs, and missed their small coefficients by up to 7 μV/K. Our only test on a doped crystal whose bands overlap by over 0.1 eV in r²SCAN was Cu₃SbSe₄, which is really a semiconductor, and there it missed measured coefficients by up to 340 μV/K. Our checks add no k-points between the lines that a note describes, so a value can occasionally be off by several times what they show, above all where many bands cross near an edge, as in a supercell."}, "notes": ["Each mass is that of one parabolic band with as many holes and the same conductivity or Seebeck coefficient. Those are of the holes alone, and count the undoped crystal's own among them.", "The values without an axis are for grains of all orientations side by side.", "While one sign of carrier conducts, the coefficient depends on how the relaxation time changes with energy, and not on its length. The second set of values has scattering in proportion to the density of states, which in doped crystals missed measurements by more, nearly always falling short, and sometimes had the wrong sign. Among undoped semimetals it had the measured sign in CoSi, NbP, NbAs, TaAs and ScAs, but on r²SCAN's bands not in Fe₂VAl.", "Doping only moves the Fermi level in the static crystal's bands, which is crude at 10²¹ per cm³. Phonon drag and polarons are left out, and whether the crystal can be so doped or so heated isn't calculated."], "caution": "Some of these results are doubtful; see the notes after them.", "values": {"net_doping_per_cm3": [1e+18, 1e+19, 1e+20, 1e+21], "seebeck_coefficient_microvolt_per_K": {"300 K": [5, 5, 4, 4], "600 K": [12, 12, 12, 9], "900 K": [20, 20, 19, 16]}, "seebeck_coefficient_with_scattering_by_density_of_states_microvolt_per_K": {"300 K": [0, 0, 0, 1], "600 K": [4, 4, 3, -2], "900 K": [7, 7, 6, -2]}, "seebeck_coefficient_by_axis_microvolt_per_K": {"a": {"300 K": [2, 2, 2, 1], "600 K": [9, 9, 8, 4], "900 K": [16, 16, 15, 10]}, "b": {"300 K": [3, 3, 4, 5], "600 K": [6, 6, 7, 10], "900 K": [11, 11, 11, 15]}, "c": {"300 K": [12, 12, 12, 10], "600 K": [26, 26, 25, 21], "900 K": [36, 36, 36, 30]}}, "conductivity_over_relaxation_time_1e18_per_ohm_m_s": {"300 K": [130, 130, 130, 130], "600 K": [120, 120, 130, 130], "900 K": [120, 120, 120, 130]}, "conductivity_over_relaxation_time_by_axis_1e18_per_ohm_m_s": {"a": {"300 K": [230, 230, 230, 230], "600 K": [220, 220, 220, 230], "900 K": [220, 220, 220, 230]}, "b": {"300 K": [65, 65, 65, 69], "600 K": [66, 66, 66, 70], "900 K": [66, 66, 67, 70]}, "c": {"300 K": [87, 87, 88, 100], "600 K": [85, 86, 87, 100], "900 K": [85, 85, 86, 100]}}, "undoped_seebeck_coefficient_microvolt_per_K": {"300 K": 5, "600 K": 12, "900 K": 20}, "undoped_seebeck_coefficient_with_scattering_by_density_of_states_microvolt_per_K": {"300 K": 0, "600 K": 4, "900 K": 7}, "undoped_seebeck_coefficient_by_axis_microvolt_per_K": {"a": {"300 K": 2, "600 K": 9, "900 K": 16}, "b": {"300 K": 3, "600 K": 6, "900 K": 11}, "c": {"300 K": 12, "600 K": 26, "900 K": 36}}, "undoped_conductivity_over_relaxation_time_1e18_per_ohm_m_s": {"300 K": 130, "600 K": 120, "900 K": 120}, "undoped_conductivity_over_relaxation_time_by_axis_1e18_per_ohm_m_s": {"a": {"300 K": 230, "600 K": 220, "900 K": 220}, "b": {"300 K": 65, "600 K": 66, "900 K": 66}, "c": {"300 K": 87, "600 K": 85, "900 K": 85}}, "undoped_carriers_of_each_sign_per_cm3": {"300 K": 2.2e+21, "600 K": 2.2e+21, "900 K": 2.2e+21}, "fermi_level_below_the_valence_band_top_eV": {"300 K": [0.63, 0.63, 0.64, 0.74], "600 K": [0.63, 0.63, 0.64, 0.74], "900 K": [0.63, 0.63, 0.64, 0.73]}, "conductivity_mass_in_electron_masses": {"300 K": [0.69, 0.69, 0.7, 0.84], "600 K": [0.7, 0.71, 0.72, 0.84], "900 K": [0.73, 0.73, 0.74, 0.85]}, "seebeck_mass_in_electron_masses": {"300 K": [0.4, 0.4, 0.37, 0.41], "600 K": [0.51, 0.51, 0.49, 0.48], "900 K": [0.57, 0.57, 0.57, 0.55]}, "highest_power_factor_over_relaxation_time_1e10_W_per_m_K2_s": {"300 K": 0.29, "600 K": 1.9, "900 K": 4.8}, "doping_at_that_power_factor_per_cm3": {"300 K": 1e+17, "600 K": 1e+17, "900 K": 1e+17}, "seebeck_coefficient_at_that_power_factor_microvolt_per_K": {"300 K": 5, "600 K": 12, "900 K": 20}, "overlap_of_these_bands_eV": 1.52}, "structure": {"cell": {"a": 4.981, "b": 12.007, "c": 16.772}, "sites": [["Sr", "4c", 0, 0.1347, 0.25], ["Sr", "8f", 0, 0.412, 0.1091], ["In", "4c", 0, 0.8443, 0.25], ["In", "8f", 0, 0.1162, 0.0333], ["In", "8f", 0, 0.2914, 0.6013]], "relaxed_in": "r²SCAN", "starting_structure": "a calculated one from the Materials Cloud three-dimensional crystals database, as copied in the data set Massive Atomic Diversity"}, "ground_state": {"method": "r²SCAN", "program": "dft", "energy_above_hull_meV_per_atom": 3, "magnetic_order": "none"}, "notes_on_the_results": {"notes": ["The undoped crystal's own electrons and holes change the coefficient by 10 μV/K or more up to 10²¹ per cm³ at 300 K, up to 10²¹ at 600 K and up to 10²¹ at 900 K, and the second set's often at heavier doping and lower temperature too. Those values hang on the overlap, and on giving electrons and holes the same relaxation time. r²SCAN can close a real gap. HSE06 gives these bands no gap.", "The bands have an overlap of 1.52 eV, against an overlap of 1.42 eV without spin–orbit coupling. A narrow gap or an overlap can change much with the method, and these results with it.", "The sums count the calculated bands' states within 1.2 eV of the band edges, with BoltzTraP2's limit on the Fermi function's argument (fd._FD_XMAX) set to 60. For the second set, our script finds the mean squared velocity at each energy in bins of 0.005 meV, on up to eight randomly shifted k-meshes.", "BoltzTraP2 interpolated the bands from 2,613 k-points that symmetry leaves distinct, and misses further points in and around the overlap by about 2 meV. The crystal's lattice planes lie up to 16.8 Å apart, so each k-point near a band edge was put on a line of 16 across the zone, at right angles to those planes. As a check, the sums were repeated with lines of half as many, and with a Fourier series that is smoother from one line to the next, and on a coarser mesh of the interpolated bands, each time with other random shifts. That changes the given tables of Seebeck coefficients and conductivities by 3% or less, with a coefficient's size taken as at least 86 μV/K and at most 500.", "If the real crystal has a gap, even HSE06 may leave it too narrow or closed, since the structure was relaxed without one, which can move the bonds that set it.", "The undoped values hang on the overlap, and the coefficient above all on the assumption that electrons and holes have the same relaxation time.", "The highest power factor is sought among the dopings of 10¹⁷ to 10²¹ per cm³ that give the coefficient the carriers' own sign, and leave the Fermi level within 0.5 eV of the overlap. At 300, 600 and 900 K it is still rising at one of those limits. At 300, 600 and 900 K its coefficient is under 100 μV/K in size, so the carriers' own conduction of heat would leave a poor thermoelectric."]}, "run_times": {"this_property": ["r²SCAN+SOC single point with band energies, 6 runs (16 atoms, 120 k-points): from 51 s (bands at 28 k-points) to 2.7 min (bands at 143 k-points) on 16 vCPUs (AMD EPYC), summing to 12 min.", "r²SCAN+SOC single point with band energies, 10 runs (16 atoms, 120 k-points, bands at 197 k-points): 3.1 to 8.4 min each on 16 vCPUs (Intel Xeon), summing to 56 min.", "BoltzTraP2, band interpolation and Boltzmann transport, 4 runs (16 atoms, 22 bands): from 59 s to 2.2 min (both of those: 2,613 irreducible k-points) on 4 vCPUs, summing to 6.3 min.", "Together these used 19 vCPU-hours."]}}